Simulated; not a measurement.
{"formula": "YbAgGe", "space_group": "P-62m", "property": "stiffness", "units": {"bulk modulus": "GPa", "isotropic shear modulus": "GPa", "isotropic Young's modulus": "GPa", "elastic constant C₁₁": "GPa", "elastic constant C₁₂": "GPa", "elastic constant C₁₃": "GPa", "elastic constant C₃₃": "GPa", "elastic constant C₄₄": "GPa", "elastic constant C₆₆": "GPa"}, "notes": ["The starting structure is a measured one from the Crystallography Open Database, with 9 atoms in the primitive cell.", "Each ground state has the lowest of a few collinear magnetic orders, which needn't be the real crystal's.", "A method without structure_from relaxed the crystal itself. Its time sums all of its runs on this crystal, with any search of magnetic orders. A method with structure_from starts from that ground state, whose runs its time leaves out, and so does one with relaxed_again_from, which then relaxes the crystal by its own method. Runs on elements and free atoms, which many crystals share, are mostly left out too. Machines differ, so like runs' times can differ severalfold. K-points are counted before symmetry."], "calculated": {"the local density approximation": [{"method": "LDA", "program": "our DFT code", "structure_from": "LDA", "calculation": "small strains", "values": {"bulk modulus": 90.4, "isotropic shear modulus": 40.5, "isotropic Young's modulus": 106, "isotropic Poisson's ratio": 0.305, "elastic constant C₁₁": 134, "elastic constant C₁₂": 57.9, "elastic constant C₁₃": 77.2, "elastic constant C₃₃": 122, "elastic constant C₄₄": 60.1, "elastic constant C₆₆": 37.9}, "vCPU_hours": 5.9, "longest_run": "Our DFT code, LDA relaxation in a fixed cell for the elastic constants (9 atoms, 1,600 k-points, 5 steps): 11 min on 16 vCPUs (Intel Xeon)"}], "GGAs": [{"method": "AM05", "program": "VASP 6.6.1", "structure_from": "AM05", "calculation": "small strains", "values": {"bulk modulus": 77.8, "isotropic shear modulus": 38.3, "isotropic Young's modulus": 98.7, "isotropic Poisson's ratio": 0.288, "elastic constant C₁₁": 118, "elastic constant C₁₂": 48.1, "elastic constant C₁₃": 64.3, "elastic constant C₃₃": 110, "elastic constant C₄₄": 55.9, "elastic constant C₆₆": 35.1}}, {"method": "BLYP", "program": "our DFT code", "structure_from": "BLYP", "calculation": "small strains", "values": {"bulk modulus": 54.0, "isotropic shear modulus": 22.1, "isotropic Young's modulus": 58.4, "isotropic Poisson's ratio": 0.32, "elastic constant C₁₁": 76.3, "elastic constant C₁₂": 37.4, "elastic constant C₁₃": 46.7, "elastic constant C₃₃": 72.4, "elastic constant C₄₄": 34.2, "elastic constant C₆₆": 19.5}, "vCPU_hours": 5.4, "longest_run": "Our DFT code, BLYP relaxation in a fixed cell for the elastic constants (9 atoms, 1,296 k-points, 5 steps): 12 min on 16 vCPUs (Intel Xeon)"}, {"method": "PBE", "program": "our DFT code", "structure_from": "PBE", "calculation": "small strains", "values": {"bulk modulus": 66.9, "isotropic shear modulus": 31.5, "isotropic Young's modulus": 81.7, "isotropic Poisson's ratio": 0.296, "elastic constant C₁₁": 99.7, "elastic constant C₁₂": 42.2, "elastic constant C₁₃": 56.6, "elastic constant C₃₃": 92.5, "elastic constant C₄₄": 47.5, "elastic constant C₆₆": 28.8}, "vCPU_hours": 5.2, "longest_run": "Our DFT code, PBE relaxation in a fixed cell for the elastic constants (9 atoms, 1,600 k-points, 4 steps): 9.5 min on 16 vCPUs (Intel Xeon)"}, {"method": "PBEsol", "program": "our DFT code", "structure_from": "PBEsol", "calculation": "small strains", "values": {"bulk modulus": 80.2, "isotropic shear modulus": 37.7, "isotropic Young's modulus": 97.7, "isotropic Poisson's ratio": 0.297, "elastic constant C₁₁": 120, "elastic constant C₁₂": 50.3, "elastic constant C₁₃": 68.0, "elastic constant C₃₃": 110, "elastic constant C₄₄": 56.3, "elastic constant C₆₆": 34.9}, "vCPU_hours": 4.8, "longest_run": "Our DFT code, PBEsol relaxation in a fixed cell for the elastic constants (9 atoms, 1,600 k-points, 4 steps): 7.0 min on 16 vCPUs (Intel Xeon)"}, {"method": "revPBE", "program": "our DFT code", "structure_from": "revPBE", "calculation": "small strains", "values": {"bulk modulus": 60.3, "isotropic shear modulus": 29.1, "isotropic Young's modulus": 75.3, "isotropic Poisson's ratio": 0.292, "elastic constant C₁₁": 90.5, "elastic constant C₁₂": 37.5, "elastic constant C₁₃": 50.7, "elastic constant C₃₃": 84.2, "elastic constant C₄₄": 43.9, "elastic constant C₆₆": 26.5}, "vCPU_hours": 5.6, "longest_run": "Our DFT code, revPBE relaxation in a fixed cell for the elastic constants (9 atoms, 1,600 k-points, 4 steps): 12 min on 16 vCPUs (Intel Xeon)"}, {"method": "RPBE", "program": "our DFT code", "structure_from": "RPBE", "calculation": "small strains", "values": {"bulk modulus": 58.0, "isotropic shear modulus": 28.2, "isotropic Young's modulus": 72.8, "isotropic Poisson's ratio": 0.291, "elastic constant C₁₁": 87.2, "elastic constant C₁₂": 35.9, "elastic constant C₁₃": 48.8, "elastic constant C₃₃": 81.2, "elastic constant C₄₄": 42.6, "elastic constant C₆₆": 25.6}, "vCPU_hours": 6.7, "longest_run": "Our DFT code, RPBE relaxation in a fixed cell for the elastic constants (9 atoms, 1,600 k-points, 4 steps): 11 min on 16 vCPUs (Intel Xeon)"}], "GGAs with dispersion forces": [{"method": "BEEF-vdW", "program": "VASP 6.6.1", "structure_from": "BEEF-vdW", "calculation": "small strains", "values": {"bulk modulus": 59.2, "isotropic shear modulus": 27.0, "isotropic Young's modulus": 70.4, "isotropic Poisson's ratio": 0.302, "elastic constant C₁₁": 86.8, "elastic constant C₁₂": 36.0, "elastic constant C₁₃": 52.4, "elastic constant C₃₃": 78.9, "elastic constant C₄₄": 44.1, "elastic constant C₆₆": 25.4}}, {"method": "optB86b-vdW", "program": "VASP 6.6.1", "structure_from": "optB86b-vdW", "calculation": "small strains", "values": {"bulk modulus": 75.2, "isotropic shear modulus": 34.6, "isotropic Young's modulus": 89.9, "isotropic Poisson's ratio": 0.301, "elastic constant C₁₁": 112, "elastic constant C₁₂": 49.1, "elastic constant C₁₃": 63.2, "elastic constant C₃₃": 103, "elastic constant C₄₄": 51.9, "elastic constant C₆₆": 31.2}}, {"method": "optB88-vdW", "program": "VASP 6.6.1", "structure_from": "optB88-vdW", "calculation": "small strains", "values": {"bulk modulus": 70.7, "isotropic shear modulus": 30.4, "isotropic Young's modulus": 79.7, "isotropic Poisson's ratio": 0.312, "elastic constant C₁₁": 102, "elastic constant C₁₂": 46.6, "elastic constant C₁₃": 61.5, "elastic constant C₃₃": 94.4, "elastic constant C₄₄": 47.5, "elastic constant C₆₆": 27.5}}, {"method": "PBE+D3", "program": "our DFT code", "structure_from": "PBE+D3", "calculation": "small strains", "values": {"bulk modulus": 77.2, "isotropic shear modulus": 37.1, "isotropic Young's modulus": 95.9, "isotropic Poisson's ratio": 0.293, "elastic constant C₁₁": 116, "elastic constant C₁₂": 47.2, "elastic constant C₁₃": 65.8, "elastic constant C₃₃": 106, "elastic constant C₄₄": 56.6, "elastic constant C₆₆": 34.5}, "vCPU_hours": 4.4, "longest_run": "Our DFT code, PBE+D3 relaxation in a fixed cell for the elastic constants (9 atoms, 1,600 k-points, 4 steps): 8.1 min on 16 vCPUs (Intel Xeon)"}, {"method": "rev-vdW-DF2", "program": "VASP 6.6.1", "structure_from": "rev-vdW-DF2", "calculation": "small strains", "values": {"bulk modulus": 73.8, "isotropic shear modulus": 33.6, "isotropic Young's modulus": 87.6, "isotropic Poisson's ratio": 0.302, "elastic constant C₁₁": 109, "elastic constant C₁₂": 48.2, "elastic constant C₁₃": 62.4, "elastic constant C₃₃": 100, "elastic constant C₄₄": 51.0, "elastic constant C₆₆": 30.4}}, {"method": "revPBE+D3", "program": "our DFT code", "structure_from": "revPBE+D3", "calculation": "small strains", "values": {"bulk modulus": 79.3, "isotropic shear modulus": 39.7, "isotropic Young's modulus": 102, "isotropic Poisson's ratio": 0.286, "elastic constant C₁₁": 121, "elastic constant C₁₂": 46.8, "elastic constant C₁₃": 67.4, "elastic constant C₃₃": 108, "elastic constant C₄₄": 61.1, "elastic constant C₆₆": 37.3}, "vCPU_hours": 5.3, "longest_run": "Our DFT code, revPBE+D3 relaxation in a fixed cell for the elastic constants (9 atoms, 1,600 k-points, 4 steps): 9.1 min on 16 vCPUs (Intel Xeon)"}, {"method": "rVV10", "program": "VASP 6.6.1", "structure_from": "rVV10", "calculation": "small strains", "values": {"bulk modulus": 67.0, "isotropic shear modulus": 28.9, "isotropic Young's modulus": 75.8, "isotropic Poisson's ratio": 0.312, "elastic constant C₁₁": 97.0, "elastic constant C₁₂": 44.0, "elastic constant C₁₃": 58.1, "elastic constant C₃₃": 89.2, "elastic constant C₄₄": 44.7, "elastic constant C₆₆": 26.5}}, {"method": "vdW-DF-cx", "program": "VASP 6.6.1", "structure_from": "vdW-DF-cx", "calculation": "small strains", "values": {"bulk modulus": 79.9, "isotropic shear modulus": 37.2, "isotropic Young's modulus": 96.7, "isotropic Poisson's ratio": 0.298, "elastic constant C₁₁": 119, "elastic constant C₁₂": 50.9, "elastic constant C₁₃": 67.5, "elastic constant C₃₃": 109, "elastic constant C₄₄": 56.0, "elastic constant C₆₆": 34.1}}, {"method": "vdW-DF2", "program": "VASP 6.6.1", "structure_from": "vdW-DF2", "calculation": "small strains", "values": {"isotropic shear modulus": 13.9, "isotropic Young's modulus": 37.9, "isotropic Poisson's ratio": 0.359, "elastic constant C₁₁": 61.3, "elastic constant C₁₂": 27.0, "elastic constant C₁₃": 46.7, "elastic constant C₃₃": 56.1, "elastic constant C₄₄": 32.0, "elastic constant C₆₆": 17.1}}, {"method": "vdW-DF2, Hill's mean", "program": "VASP 6.6.1", "structure_from": "vdW-DF2", "calculation": "small strains", "values": {"bulk modulus": 44.9}}, {"method": "vdW-DF2, Reuss's bound, as under hydrostatic pressure", "program": "VASP 6.6.1", "structure_from": "vdW-DF2", "calculation": "small strains", "values": {"bulk modulus": 43.2}}, {"method": "vdW-DF3-opt2", "program": "VASP 6.6.1", "structure_from": "vdW-DF3-opt2", "calculation": "small strains", "values": {"bulk modulus": 77.4, "isotropic shear modulus": 34.5, "isotropic Young's modulus": 90.0, "isotropic Poisson's ratio": 0.306, "elastic constant C₁₁": 112, "elastic constant C₁₂": 50.2, "elastic constant C₁₃": 66.3, "elastic constant C₃₃": 107, "elastic constant C₄₄": 52.0, "elastic constant C₆₆": 31.1}}], "meta-GGAs": [{"method": "OFR2", "program": "VASP 6.6.1", "structure_from": "OFR2", "calculation": "small strains", "values": {"bulk modulus": 81.5, "isotropic shear modulus": 37.3, "isotropic Young's modulus": 97.1, "isotropic Poisson's ratio": 0.301, "elastic constant C₁₁": 120, "elastic constant C₁₂": 53.1, "elastic constant C₁₃": 68.1, "elastic constant C₃₃": 115, "elastic constant C₄₄": 54.4, "elastic constant C₆₆": 33.5}}, {"method": "r²SCAN+D3", "program": "our DFT code", "structure_from": "r²SCAN+D3", "calculation": "small strains", "magnetic_order_of_its_ground_state": "ferromagnetic, undecided", "caution": "Some of these results are doubtful; see the notes after them.", "values": {"bulk modulus": 81.1, "isotropic shear modulus": 36.8, "isotropic Young's modulus": 95.9, "isotropic Poisson's ratio": 0.303, "elastic constant C₁₁": 118, "elastic constant C₁₂": 54.0, "elastic constant C₁₃": 68.8, "elastic constant C₃₃": 112, "elastic constant C₄₄": 57.6, "elastic constant C₆₆": 31.8}, "vCPU_hours": 76, "longest_run": "Our DFT code, r²SCAN+D3 relaxation in a fixed cell for the elastic constants, with its SCF unconverged (9 atoms, 1,600 k-points, spin-polarised): 74 min on 16 vCPUs (Intel Xeon)", "notes_on_the_results": {"notes": ["The constants are rough, as a strained cell's electrons converged only loosely."]}}, {"method": "SCAN", "program": "VASP 6.6.1", "structure_from": "SCAN", "calculation": "small strains", "values": {"bulk modulus": 80.8, "isotropic shear modulus": 37.8, "isotropic Young's modulus": 98.2, "isotropic Poisson's ratio": 0.297, "elastic constant C₁₁": 120, "elastic constant C₁₂": 51.3, "elastic constant C₁₃": 67.6, "elastic constant C₃₃": 115, "elastic constant C₄₄": 55.2, "elastic constant C₆₆": 34.2}}], "hybrid functionals": [{"method": "HSE06", "program": "our DFT code", "structure_from": "HSE06", "calculation": "small strains in HSE06", "caution": "Some of these results are doubtful; see the notes after them.", "values": {"bulk modulus": 60.9}, "vCPU_hours": 9.5, "longest_run": "Our DFT code, HSE06 single point for the elastic constants (9 atoms, 96 k-points): 6.1 min on 16 vCPUs (Intel Xeon)", "notes_on_the_results": {"notes": ["The stiffness against some strain depends too strongly on the k-mesh.", "With 96 k-points on the coarse mesh in place of 45, the bulk and shear moduli are 60.1 and 31.1 GPa, and single strains' stiffnesses move by up to 59%."]}}, {"method": "HSE06+D3", "program": "our DFT code", "structure_from": "HSE06+D3", "calculation": "small strains in HSE06", "caution": "Some of these results are doubtful; see the notes after them.", "values": {"bulk modulus": 75.8}, "vCPU_hours": 12, "longest_run": "Our DFT code, r²SCAN+rVV10 relaxation in a fixed cell for the elastic constants (9 atoms, 1,053 k-points, 5 steps): 9.3 min on 16 vCPUs (Intel Xeon)", "notes_on_the_results": {"notes": ["The stiffness against some strain depends too strongly on the k-mesh.", "With 96 k-points on the coarse mesh in place of 45, the bulk and shear moduli are 75.3 and 40.2 GPa, and single strains' stiffnesses move by up to 63%."]}}, {"method": "HSEsol", "program": "our DFT code", "structure_from": "HSEsol", "calculation": "small strains in a hybrid", "caution": "Some of these results are doubtful; see the notes after them.", "values": {"bulk modulus": 70.3}, "vCPU_hours": 11, "longest_run": "Our DFT code, HSEsol relaxation in a fixed cell for the elastic constants (9 atoms, 45 k-points, 5 steps): 8.9 min on 16 vCPUs (AMD EPYC)", "notes_on_the_results": {"notes": ["The stiffness against some strain depends too strongly on the k-mesh.", "With 96 k-points on the coarse mesh in place of 45, the bulk and shear moduli are 69.6 and 35.5 GPa, and single strains' stiffnesses move by up to 63%."]}}]}, "without_a_value": [{"methods": ["small strains, on r²SCAN in our DFT code"], "why": "It ran, and gave no value of this that we count. Its report says: Stiffness: no reliable result. A strained cell lies 0.7 meV per atom higher than it would if its stress were linear in the strain, so the stresses give no reliable elastic constants. That can happen where a strain lets an open shell's orbitals or spins settle into another state, or where the crystal is near an instability."}, {"methods": ["small strains, on r²SCAN+D4 in our DFT code"], "why": "It ran, and gave no value of this that we count. Its report says: Stiffness: no reliable result. A strained cell lies 0.8 meV per atom higher than it would if its stress were linear in the strain, so the stresses give no reliable elastic constants. That can happen where a strain lets an open shell's orbitals or spins settle into another state, or where the crystal is near an instability."}, {"methods": ["small strains, on LAK in VASP"], "why": "Our set-up doesn't run it: It has no ground state to start from. The electrons settled in another state when the bands were calculated."}, {"methods": ["small strains, on r²SCAN in VASP"], "why": "It wasn't run, since the ground state that it starts from stopped without a result."}, {"methods": ["small strains in a hybrid, on PBE0 in our DFT code"], "why": "It ran, and gave no value of this that we count. Its report says: There are no reliable elastic constants in PBE0. The stiffness against some strain depends too strongly on the k-mesh."}, {"methods": ["small strains in a hybrid, on B3LYP in our DFT code"], "why": "It ran, and gave no value of this that we count. Its report says: There are no reliable elastic constants in B3LYP. The stiffness against some strain depends too strongly on the k-mesh."}, {"methods": ["small strains in a hybrid, on r²SCANh in our DFT code"], "why": "Our set-up doesn't run it: It has no ground state to start from. The electrons did not reach self-consistency."}, {"methods": ["small strains in a hybrid, on r²SCAN0 in our DFT code"], "why": "It gave no result. The electrons did not reach self-consistency."}, {"methods": ["small strains, on revTPSS in VASP", "small strains, on MS2 in VASP"], "why": "It ran, and gave no value of this that we count. Its report says: Stiffness: no result. A strained cell's calculation didn't finish."}]}